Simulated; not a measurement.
{"formula": "CsI", "space_group": "Pm-3m", "property": "sound speeds, the Debye temperature, and rough estimates of the thermal conductivity", "method": {"name": "Christoffel's equation for sound, starting from the crystal as relaxed in BLYP", "program": "dft", "run_in": "BLYP", "by_quantity": ["Debye temperature, longitudinal speed of sound, transverse speed of sound: BLYP, from the elastic constants"], "in_general": "The elastic constants, from strained cells in the ground state's own method, give the speeds and the Debye temperature. Cahill's model gives the conductivity of a glass, and Slack's formula a rough one for the crystal, with no scattering calculated and the anharmonicity guessed from Poisson's ratio. In our test on 51 measured crystals, with r²SCAN's elastic constants, Slack's was typically off by a factor of 2.6, either way. The ground state's own program gives the stresses. Our own scripts fit the elastic constants to them, and apply the published formulas."}, "values": {"longitudinal_sound_speed_of_a_polycrystal_in_km/s": 1.81, "shear_sound_speed_of_a_polycrystal_in_km/s": 0.96, "Debye_mean_of_the_sound_speeds_in_km/s": 1.01, "highest_sound_speed_in_any_direction_in_km/s": 2.2, "lowest_sound_speed_in_any_direction_in_km/s": 0.7, "acoustic_impedance_of_a_polycrystal_in_MRayl": 7.0, "Debye_temperature_from_the_elastic_constants_in_K": 79, "least_lattice_thermal_conductivity_at_300_K_by_Cahill's_model_in_W/(m_K)": 0.14, "lattice_thermal_conductivity_at_300_K_by_Slack's_formula_in_W/(m_K)": 0.5}, "structure": {"cell": {"a": 4.822}, "sites": [["Cs", "1a", 0, 0, 0], ["I", "1b", 0.5, 0.5, 0.5]], "relaxed_in": "BLYP", "starting_structure": "a measured one from the Crystallography Open Database"}, "notes_on_the_results": {"notes": ["Sound, from the elastic constants by the DFT code's BLYP: in a polycrystal 1.81 km/s lengthwise and 0.96 in shear, from a bulk modulus of 7.9 GPa, a shear modulus of 3.5 GPa and a density of 3.85 g/cm³. Its acoustic impedance is 7.0 MRayl.", "The three waves' speeds in km/s are 2.20, 0.70 and 0.70 along a. Over all directions they range from 0.70 to 2.20.", "Debye temperature: 79 K, from a mean speed of 1.01 km/s, which is over the single crystal's directions and weights the slowest waves most.", "Cahill's model gives 0.14 W/(m K) at 300 K for the conductivity that its lattice would have as a glass, which is roughly the least that it could have.", "Slack's formula gives 0.49 W/(m K) at 300 K, for 2 atoms in the primitive cell and a Grüneisen parameter of 1.80, which is only guessed from Poisson's ratio, 0.30. No scattering of phonons was calculated."]}, "run_times": {"this_calculation": ["BLYP relaxation in a fixed cell for the elastic constants, 2 runs (2 atoms, 256 k-points, 1 step): 2 s each on 4 vCPUs (Intel Xeon)."]}}